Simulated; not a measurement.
{"film": "amorphous In–Ga–Zn oxide (In:Ga:Zn = 2:1:2)", "defect": "one added Cl", "series": "Added Cl atoms in amorphous In–Ga–Zn oxide (In:Ga:Zn = 2:1:2), from site to site", "method": "Plane-wave PAW DFT in our DFT code, at the one k-point (¼, ¼, ¼) and at the film's own fixed lattice. r²SCAN found the structures, with the middle of a smooth cutoff at 330 eV in the searches and then at 540 eV. HSE06, DD-PBE0 and HISS are single points at those structures, at 510 eV. DD-PBE0 has 1/ε∞ = 0.265 of exact exchange, by the film's calculated ε∞, and HISS is a double range-separated hybrid. An even number of electrons was relaxed without spin, and then tested for a lower magnetic state in r²SCAN, but not in the hybrids. \"HSE06, relaxed\" is no single point, but has each structure converged again in HSE06. At each charge DFT relaxed starting structures about the site. Where a first round of those gave a form of the wanted sort, with an even number of electrons, a learned potential proposed more. The lowest form of that sort was taken, which needn't be the lowest in the cell. Where hops were searched, it then settled, step by step, into any lower minimum that it reaches with its charge kept, either over less than 0.2 eV or, if that minimum is no hop away, by a way no higher than its lowest hop. The film wasn't annealed about it. Only the ion Cl⁻ was searched, between the film's atoms or in the place of an O that it pushes out. The first starts lay within about 3.5 Å of the chosen O, and were followed wherever they relaxed to. A formation energy has the Fermi level at the same method's conduction edge, counts Cl from ½Cl₂ at rest, and has Kumagai and Oba's correction for a charge's images. The edges are from a 2×2×2 mesh through Γ. Electrons that spread over more than a quarter of the atoms are the band's, and give no value. Atoms' charges and spins, lengths and harmonic wavenumbers are r²SCAN's, the last with all but the defect's own atoms held. A free energy adds the ideal gases, those atoms' modes and an O₂'s spin states, less the chosen O's three modes for each O of the film that those atoms include or replace, and no other change in the film's vibrations or edges. To see whether the glass itself had relaxed, each of r²SCAN's forms was undone and relaxed, which can miss a gain. A form one hop away wasn't, and may include one. It's the end of a hop that was recorded, and others may end lower. In, Ga and Zn count as bonded to O, F or N within 2.65, 2.35 and 2.5 Å, and to Cl within 0.35 more. Two anions are bonded within 2.1 Å, or 2.3 with Cl. A metal's count of O leaves out an added O₂. Its bond to O is broken or made if it passes that length by 0.15 Å on both sides. Coordinates are in Å from the middle of the defect's anions, or from the O that has most of a lone hole, as are a form's distances to the chosen site and to other forms. The film's change leaves out any atom that is added or taken out, with its bonds.", "film's_making": "The film is modelled by 7 cubic, periodic and stoichiometric cells of 161 atoms, with no surface and no hydrogen of their own. A learned potential cooled each from a melt, at 10 K/ps from 1,900 to 700 K, at no pressure. 1 more of this film's cells was dropped for beginning to crystallise. r²SCAN relaxed the cells to zero pressure, though a cube keeps a shear stress of about 1 GPa, and aged them: it put a vacancy (neutral, and +2) or a proton at each O, or a hydride beside each metal atom, relaxed, undid that and relaxed again, and kept any form that was over 0.04 eV lower with no O–O or metal–metal bond. A wider search can still find lower ones. A sputtered or ALD film isn't made so, and its structure may differ.", "known_errors": "At 30 sites of ten such defects in three compositions, r²SCAN's search was repeated with up to twice the starts and other random shakes. Of their 55 forms, 51 kept their energy within 0.05 eV. The other four differed by 0.3 to 0.5 eV (20 to 35% of r²SCAN's mean gap), two each way, so a search can miss a lower form. In cells four times as large, relaxed again in r²SCAN at the lower cutoff and with no new search, 55 formation energies moved by 0.13 eV, and 39 levels by 0.12 (root mean squares; both about 9% of that gap). Those of charged added O, of two holes and of two trapped electrons moved by up to 0.5. At the same structures, 16 r²SCAN levels differed in VASP by 0.04 eV, and 47 formation energies by 0.08 (root mean squares; 3 and 6% of that gap).", "lab_check": "No energy or level of this defect in an amorphous film was compared with a measurement, so those and their trends with composition are unchecked. In crystals, the enthalpies of making ZnCl₂, GaCl₃ and InCl₃ from their metals' oxides and Cl₂, with O₂ given off, were compared with measured ones, at 298 K and with r²SCAN's harmonic modes. HSE06's were 0.06 eV off for each Cl (a root mean square; 25% of these small enthalpies), within our bar of 0.2 eV, r²SCAN's 28%, DD-PBE0's 24% and HISS's 9%. HSE06's changes between metals were off by 12% of the measured changes, within our bar of 50%. None has dispersion, which would lower these open crystals, so errors may cancel there. HSE06's gap of amorphous InGaZnO₄ is 21% under measured ones, and DD-PBE0's and HISS's are 8 to 9% over.", "cell": {"atoms": "In28 Ga14 Zn28 O91", "side_Å": 12.72, "film's_density_g/cm³": 6.03}, "site": "cell 4, site 117, an O that was chosen at random, apart from its cell's others", "cell's_gap_eV": {"r²SCAN": 1.25, "HSE06": 2.37, "DD-PBE0": 3.21, "HISS": 3.31, "HSE06, relaxed": 2.43}, "calculated_static_permittivity_in_the_correction": 13.2, "charges": [{"charge": "−1", "starting_structures": "54", "it_is": "a chloride ion", "its_anions": [{"atom": "Cl", "its_metals_(and_how_many_O_each_has)": "Zn at 2.36 Å (3 O), In at 2.58 Å (5 O), In at 2.83 Å (5 O)", "Bader_charge_e": -0.66}], "from_the_chosen_site_Å": 0.44, "film's_change": {"furthest_move": "O by 3.79 Å", "move_over_0.5_Å": "11 O, 6 Zn, 3 In and 1 Ga", "bonds_broken": "6 In–O, 1 Ga–O and 6 Zn–O", "bonds_made": "6 In–O, 1 Ga–O and 4 Zn–O"}, "atoms_within_3.5_Å_xyz": "Cl 0.00 0.00 0.00; Zn 1.00 0.36 2.11; In -0.16 0.63 -2.50; In 1.78 -1.81 -1.26; Zn -1.86 -1.20 1.98; O -0.05 -1.05 2.93; O 0.60 -1.26 -2.82; O 2.68 -1.58 0.57; O -2.15 -0.52 -2.27; O -0.56 3.22 0.21; O -2.54 0.58 2.08; O -2.15 -2.55 0.58; O 1.35 2.08 -2.33; O 3.12 0.08 -1.54", "its_own_atoms'_wavenumbers_cm⁻¹": [270, 151, 128], "formation_energy_eV": {"r²SCAN": -1.35, "HSE06": -1.4, "DD-PBE0": -1.83, "HISS": -2.26, "HSE06, relaxed": -1.4}, "of_which_the_images'_correction_in_r²SCAN_eV": 0.11, "to_add_for_a_free_energy_eV": {"against": "1 bar of Cl₂"}}], "notes": ["At charge −1, this is the form into which it settled while its hops were searched, 0.38 eV under the first search's lowest in r²SCAN.", "At charge −1, the film doesn't go back once the defect is undone, but in r²SCAN stays 0.17 eV over where it began.", "HSE06's relaxation of the perfect film moved an atom by 0.7 Å, so its formation energies may include a change of the film's own."], "note_on_the_runs": "A run of rough relaxations has up to four, with the time of all and the steps of the longest.", "run_times": ["rough r²SCAN relaxations of a search, in our DFT code, 19 runs (161 to 162 atoms): 60 to 1,345 s each on 4 vCPUs (AMD EPYC, Intel Xeon).", "relaxations with a learned potential, and not DFT (162 atoms): 8 s on one shared H100.", "r²SCAN relaxation and single point, in our DFT code, 4 runs (161 to 162 atoms): 133 to 410 s each on 8 vCPUs (AMD EPYC, Intel Xeon).", "single points in HSE06, DD-PBE0, HISS, with the search for lower states, in our DFT code, 2 runs (162 atoms): 43 to 44 s each on one H100.", "HSE06 relaxation and single point, in our DFT code, 2 runs (162 atoms): 22 to 25 s each on one H100.", "r²SCAN force constants by finite differences, in our DFT code, 3 runs (161 to 162 atoms): 234 to 418 s each on 8 vCPUs (AMD EPYC, Intel Xeon).", "the molecule Cl₂ in each method, with its modes, in our DFT code (2 atoms): 120 s on 8 vCPUs (AMD EPYC).", "rough r²SCAN relaxations of a search, in our DFT code (161 atoms): 46 s on 8 vCPUs (AMD EPYC).", "r²SCAN relaxation and single point, in our DFT code (161 atoms): 18 s on one H200.", "single points in HSE06, DD-PBE0, HISS, with the search for lower states, in our DFT code (161 atoms): 37 s on one H200.", "HSE06 relaxation and single point, in our DFT code (161 atoms): 30 s on one H200.", "single points in r²SCAN, HSE06, DD-PBE0, HISS, with the search for lower states, in our DFT code (161 atoms): 116 s on one H200.", "single points in HSE06, with the search for lower states, in our DFT code (161 atoms): 42 s on one H200."]}